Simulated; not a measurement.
{"material": "R-3m Pt₃Te₄(0001) on Fm-3m ZrB₁₂(111)", "family": "joints between two conductors", "design": {"substrate": "ZrB12", "film": "Pt3Te4", "fit": 1}, "method": "One abrupt interface between two stoichiometric slabs in vacuum, at 0 K, with the film strained to the substrate. Indices are on the axes of each space group's standard setting. Each crystal was relaxed beforehand in r²SCAN+rVV10 in VASP. The learned potential PET-MAD ranked its faces and endings, and with D3 chose the arrangement, and but for magnetic metals and some other magnets set the film's thinning and inner displacements and each slab's far face, which DFT holds as they are. r²SCAN+rVV10 in our DFT code (PAW, 480 eV, dipole correction) relaxed up to 6 Å on each side of the interface, and the same atoms of each slab alone, for up to three pairs of endings. The values are those of the pair with the highest work of separation less the cost of its two cuts, which is the potential's less what the bare slabs gain in DFT.", "check_against_measurements": {"summary": "The works were compared with published values for 30 pairs. The 6 pairs of solid elements, whose values rest on estimated surface energies, were 0.27 J/m² off (root mean square), but the 24 of a metal on a carbide, nitride or boride, mostly measured as liquid drops and then raised by 28% (the median by which the solid metals' calculated surface energies exceed their liquids' measured surface tensions), were 1.3 J/m² too high on average, and their differences hardly beat predicting none (1.15 against 1.26 J/m²). The work functions of 41 faces, nearly all of elements, were 0.31 eV off, and 0.11 eV too low on average. Works between other compounds, and the distance, are unchecked. About a fifth of the library was added after this comparison: most of its magnets, ordered alloys and semimetals, every crystal of over 24 atoms, and those with Pr, Nd or a noble gas.", "properties": {"work of separation": {"bar": "missed, with an error in a change of 1.18 J/m², against a bar of 0.45 and 1.44 for predicting no change", "least_change_taken_as_resolved": "1.45 J/m²"}, "contact potential": {"bar": "missed, with an error in a change of 0.41 eV, against a bar of 0.30 and 0.82 for predicting no change", "least_change_taken_as_resolved": "0.45 eV"}}}, "warnings": ["Nothing tests how far the two crystals would react in time, or whether this interface could be grown. Other faces, endings or oxygen contents can give very different values."], "substrate": {"formula": "ZrB12", "space_group": "Fm-3m", "lattice_lengths_A": [7.388, 7.388, 7.388], "face": "(111)", "cells_in_the_ending": 1, "outer_planes_before_relaxing": "B₃, Zr at 0.7 Å, B₃ at 1.4 Å, B₆ at 2.8 Å", "on_the_relaxed_bare_face": "each element's outermost atom lies at a depth of 0.0 Å for B and 0.8 Å for Zr", "bare_work_function_eV": 5.36}, "film": {"formula": "Pt3Te4", "space_group": "R-3m", "lattice_lengths_A": [3.997, 3.997, 36.232], "face": "(0001)", "cells_in_the_ending": 1, "outer_planes_before_relaxing": "Te, Pt at 1.2 Å, Pt at 2.7 Å", "on_the_relaxed_bare_face": "each element's outermost atom lies at a depth of 0.0 Å for Te and 1.2 Å for Pt", "note": "The lattice lengths are the unstrained crystal's, and the bare levels the strained film's.", "bare_work_function_eV": 4.75}, "fit": "7 cells of Pt₃Te₄(0001) on 4 of ZrB₁₂(111), with [1-540] along [10-1], in 94.5 Å² and 205 atoms; the film is strained by −1.2% and −1.2% in the plane and +2.0% along its normal", "values": {"work_of_separation_J_per_m2": 1.13, "shortest_distance_across_A": 2.27, "contact_potential_eV": -0.61}, "standard_errors": {}, "definitions": {"work_of_separation_J_per_m2": "The energy to part the interface into two relaxed slabs, with the film still strained.", "shortest_distance_across_A": "The shortest distance between an atom of the substrate and one of the film.", "contact_potential_eV": "The film's work function less the substrate's, on the bare faces that join."}, "search": ["the learned potential PET-MAD, with D3's dispersion, relaxed 64 placings of 4 pairs of endings, and has a work of separation of 1.26 J/m² for this one", "ZrB₁₂ ends, before relaxing and in one cell of its face, in B₃, Zr at 0.7 Å, B₃ at 1.4 Å, B₆ at 2.8 Å", "Pt₃Te₄ ends, before relaxing and in one cell of its face, in Te, Pt at 1.2 Å, Pt at 2.7 Å"], "other_endings": ["in the same DFT with ZrB₁₂ ending in B₆, B₃ at 1.4 Å, Zr at 2.1 Å, B₃ at 2.8 Å, which ranks 0.16 J/m² behind: contact potential −1.08 eV and work of separation 0.90 J/m², with a bare work function of 5.83 eV for ZrB₁₂ and Te–B nearest across (its joined cell's furthest atom, of Te, moved 0.43 Å)", "in the same DFT with Pt₃Te₄ ending in Te, Pt at 1.4 Å, Te at 2.8 Å, which ranks 0.20 J/m² behind: contact potential −0.71 eV and work of separation 0.93 J/m², with a bare work function of 4.65 eV for Pt₃Te₄ and Te–B nearest across (its joined cell's furthest atom, of B, moved 0.34 Å)"], "bonding": "shortest distance across 2.27 Å (Te–B, the film's atom first); contacts within 1.17 times their covalent radii and 0.7 Å of both atoms' shortest: Te–B 9.5 per nm² at 2.27–2.46 Å", "structure": {"cell_A": [[10.448, 0.0, 0.0], [-5.224, 9.049, 0.0], [0.0, 0.0, 38.4]], "symbols": "B B B B B B B B B Zr B B B B B B B B B B B B Zr B B B B B B B B B B B B Zr B B B B B B B B B B B B Zr B B B B B B B B B B B B Zr B B B B B B B B B B B B Zr B B B B B B B B B B B B Zr B B B B B B B B B B B B Zr B B B B B B B B B B B B Zr B B B B B B B B B B B B Zr B B B B B B B B B B B B Zr B B B B B B B B B B B B Zr B B B Te Pt Te Te Pt Pt Te Te Pt Te Te Pt Pt Te Te Pt Te Te Pt Pt Te Te Pt Te Te Pt Pt Te Te Pt Te Te Pt Pt Te Te Pt Te Te Pt Pt Te Te Pt Te Te Pt Pt Te", "substrate_atoms": 156, "positions_from_the_learned_potential_A": [[3.26, 2.88, 7.85], [1.53, 2.79, 7.87], [4.1, 1.42, 7.88], [-2.07, 9.01, 7.91], [0.62, 1.37, 7.58], [-3.75, 8.94, 7.59], [-0.85, 3.58, 9.18], [0.07, 2.0, 9.19], [0.88, 3.52, 9.31], [2.56, 1.49, 10.03], [-1.71, 4.02, 10.59], [0.01, 1.03, 10.6], [1.74, 4.02, 10.64], [3.45, -0.0, 12.06], [1.77, -0.0, 12.06], [1.73, 2.99, 12.06], [0.89, 1.54, 12.06], [-1.73, 2.99, 12.06], [-0.89, 1.54, 12.06], [4.34, 0.51, 13.51], [2.61, 3.5, 13.51], [0.89, 0.51, 13.51], [0.0, 3.02, 14.19], [3.5, 1.01, 14.88], [2.62, 2.53, 14.87], [1.73, 1.0, 14.89], [0.83, 1.5, 16.34], [-0.86, 1.5, 16.36], [-0.89, 4.49, 16.27], [-1.73, 3.03, 16.34], [0.89, 4.49, 16.29], [1.73, 3.03, 16.31], [1.75, 1.99, 17.79], [2.65, 0.49, 17.86], [3.5, 2.08, 17.82], [5.22, 9.05, 18.18], [0.77, 2.75, 18.83], [-0.04, 4.17, 19.13], [-0.87, 2.65, 19.18], [0.64, 7.41, 7.85], [-1.08, 7.32, 7.87], [1.49, 5.95, 7.88], [0.54, 4.48, 7.91], [-1.99, 5.9, 7.58], [-1.14, 4.42, 7.59], [-3.46, 8.1, 9.18], [-2.55, 6.52, 9.19], [-1.73, 8.04, 9.31], [-0.05, 6.01, 10.03], [-4.32, 8.55, 10.59], [-2.6, 5.55, 10.6], [-0.87, 8.55, 10.64], [0.84, 4.52, 12.06], [-0.84, 4.52, 12.06], [-0.89, 7.51, 12.06], [-1.73, 6.06, 12.06], [6.11, 7.51, 12.06], [-3.5, 6.06, 12.06], [1.73, 5.04, 13.51], [-0.0, 8.03, 13.51], [-1.73, 5.04, 13.51], [-2.61, 7.54, 14.19], [0.88, 5.52, 14.85], [0.0, 7.05, 14.85], [-0.89, 5.52, 14.85], [-1.78, 6.02, 16.29], [-3.47, 6.03, 16.32], [-3.5, 9.04, 16.36], [-4.34, 7.57, 16.34], [-1.73, 9.03, 16.33], [-0.9, 7.57, 16.27], [-0.87, 6.55, 17.7], [-0.02, 5.02, 17.7], [0.88, 6.52, 17.7], [-2.54, 4.57, 18.23], [-1.59, 7.0, 19.13], [-2.49, 8.46, 19.18], [-3.22, 7.0, 18.83], [8.48, 2.88, 7.85], [6.75, 2.79, 7.87], [9.32, 1.42, 7.88], [3.15, 9.01, 7.91], [5.84, 1.37, 7.58], [1.48, 8.94, 7.59], [4.38, 3.58, 9.18], [5.29, 2.0, 9.19], [6.1, 3.52, 9.31], [7.79, 1.49, 10.03], [3.51, 4.02, 10.59], [5.24, 1.03, 10.6], [6.97, 4.02, 10.64], [8.68, -0.0, 12.06], [7.0, -0.0, 12.06], [6.95, 2.99, 12.06], [6.11, 1.54, 12.06], [3.5, 2.99, 12.06], [4.34, 1.54, 12.06], [9.56, 0.51, 13.51], [7.84, 3.5, 13.51], [6.11, 0.51, 13.51], [5.22, 3.02, 14.19], [8.72, 1.0, 14.89], [7.82, 2.53, 14.88], [6.94, 1.0, 14.87], [6.06, 1.5, 16.33], [4.38, 1.51, 16.36], [4.34, 4.5, 16.36], [3.5, 3.05, 16.33], [6.11, 4.49, 16.32], [6.95, 3.03, 16.35], [6.9, 1.99, 17.82], [7.85, 0.52, 17.79], [8.69, 2.05, 17.86], [0.01, 8.96, 18.23], [5.92, 2.31, 19.16], [5.49, 3.97, 19.16], [4.26, 2.77, 19.16], [5.87, 7.41, 7.85], [4.14, 7.32, 7.87], [6.71, 5.95, 7.88], [5.77, 4.48, 7.91], [3.23, 5.9, 7.58], [4.09, 4.42, 7.59], [1.77, 8.1, 9.18], [2.68, 6.52, 9.19], [3.49, 8.04, 9.31], [5.17, 6.01, 10.03], [0.9, 8.55, 10.59], [2.63, 5.55, 10.6], [4.36, 8.55, 10.64], [6.06, 4.52, 12.06], [4.38, 4.52, 12.06], [4.34, 7.51, 12.06], [3.5, 6.06, 12.06], [0.89, 7.51, 12.06], [1.73, 6.06, 12.06], [6.95, 5.04, 13.51], [5.22, 8.03, 13.51], [3.5, 5.04, 13.51], [2.61, 7.54, 14.19], [6.1, 5.51, 14.87], [5.22, 7.05, 14.89], [4.34, 5.51, 14.88], [3.46, 6.03, 16.33], [1.78, 6.04, 16.28], [1.73, 9.03, 16.31], [0.88, 7.57, 16.29], [3.5, 9.01, 16.34], [4.35, 7.55, 16.36], [4.32, 6.5, 17.86], [5.28, 4.98, 17.82], [6.07, 6.54, 17.79], [2.52, 4.56, 18.23], [3.35, 6.97, 19.18], [2.44, 8.33, 18.83], [1.63, 6.92, 19.13], [-0.76, 2.15, 30.82], [7.45, 2.59, 29.38], [8.2, 0.43, 27.97], [-0.76, 2.14, 25.25], [7.47, 2.58, 23.94], [-1.52, 4.38, 22.48], [-0.85, 2.18, 21.35], [5.96, 0.86, 30.82], [3.72, 1.29, 29.38], [-0.76, 8.19, 27.97], [5.99, 0.83, 25.15], [3.72, 1.28, 23.94], [5.22, 3.01, 22.57], [6.04, 0.97, 21.08], [3.72, 7.32, 30.82], [1.48, 7.76, 29.38], [2.23, 5.6, 27.97], [3.75, 7.32, 25.25], [1.51, 7.69, 23.93], [8.19, 0.38, 22.48], [3.75, 7.22, 21.35], [-3.0, 8.62, 30.82], [5.22, 9.05, 29.38], [5.96, 6.9, 27.97], [-3.0, 8.64, 25.25], [5.22, 9.05, 23.96], [1.45, 1.76, 22.48], [-2.91, 8.69, 21.35], [-0.01, 6.03, 30.82], [-2.25, 6.46, 29.38], [-1.5, 4.31, 27.97], [-0.01, 6.03, 25.24], [-2.2, 6.51, 23.93], [-0.67, 8.17, 22.48], [-0.0, 6.03, 20.77], [2.97, 3.45, 30.82], [0.74, 3.88, 29.38], [1.48, 1.73, 27.97], [2.94, 3.44, 25.15], [0.68, 3.89, 23.93], [2.18, 5.54, 22.48], [3.04, 3.33, 21.08], [6.71, 4.74, 30.82], [4.47, 5.17, 29.38], [5.22, 3.02, 27.97], [6.73, 4.78, 25.15], [4.47, 5.18, 23.94], [6.02, 6.9, 22.48], [6.59, 4.74, 21.08]], "relaxed_positions_A": [[3.26, 2.88, 7.85], [1.53, 2.79, 7.87], [4.1, 1.42, 7.88], [-2.07, 9.01, 7.91], [0.62, 1.37, 7.58], [-3.75, 8.94, 7.59], [-0.85, 3.58, 9.18], [0.07, 2.0, 9.19], [0.88, 3.52, 9.31], [2.56, 1.49, 10.03], [-1.71, 4.02, 10.59], [0.01, 1.03, 10.6], [1.74, 4.02, 10.64], [3.45, 0.0, 12.06], [1.77, 0.0, 12.06], [1.73, 2.99, 12.06], [0.89, 1.54, 12.06], [-1.73, 2.99, 12.06], [-0.89, 1.54, 12.06], [4.34, 0.51, 13.51], [2.61, 3.5, 13.51], [0.89, 0.51, 13.51], [0.0, 3.02, 14.19], [3.5, 1.0, 14.88], [2.62, 2.53, 14.88], [1.73, 1.0, 14.89], [0.83, 1.5, 16.35], [-0.85, 1.49, 16.36], [-0.89, 4.48, 16.28], [-1.73, 3.02, 16.35], [0.89, 4.5, 16.29], [1.73, 3.03, 16.33], [1.72, 2.02, 17.82], [2.62, 0.51, 17.86], [3.48, 2.09, 17.81], [5.23, 9.01, 18.22], [0.81, 2.79, 18.95], [-0.07, 4.18, 19.13], [-0.88, 2.67, 19.18], [0.64, 7.41, 7.85], [-1.08, 7.32, 7.87], [1.49, 5.95, 7.88], [0.54, 4.48, 7.91], [-1.99, 5.9, 7.58], [-1.14, 4.42, 7.59], [-3.46, 8.1, 9.18], [-2.55, 6.52, 9.19], [-1.73, 8.04, 9.31], [-0.05, 6.01, 10.03], [-4.32, 8.55, 10.59], [-2.6, 5.55, 10.6], [-0.87, 8.55, 10.64], [0.84, 4.52, 12.06], [-0.84, 4.52, 12.06], [-0.89, 7.51, 12.06], [-1.73, 6.06, 12.06], [6.11, 7.51, 12.06], [-3.5, 6.06, 12.06], [1.73, 5.04, 13.51], [0.0, 8.03, 13.51], [-1.73, 5.04, 13.51], [-2.61, 7.54, 14.19], [0.89, 5.52, 14.85], [-0.0, 7.05, 14.86], [-0.88, 5.51, 14.86], [-1.77, 6.02, 16.29], [-3.47, 6.02, 16.32], [-3.5, 9.03, 16.35], [-4.33, 7.57, 16.33], [-1.74, 9.03, 16.34], [-0.91, 7.57, 16.28], [-0.88, 6.56, 17.7], [-0.03, 5.03, 17.7], [0.87, 6.53, 17.7], [-2.58, 4.57, 18.26], [-1.6, 7.01, 19.13], [-2.53, 8.46, 19.18], [-3.27, 6.94, 18.97], [8.48, 2.88, 7.85], [6.75, 2.79, 7.87], [9.32, 1.42, 7.88], [3.15, 9.01, 7.91], [5.84, 1.37, 7.58], [1.48, 8.94, 7.59], [4.38, 3.58, 9.18], [5.29, 2.0, 9.19], [6.1, 3.52, 9.31], [7.79, 1.49, 10.03], [3.51, 4.02, 10.59], [5.24, 1.03, 10.6], [6.97, 4.02, 10.64], [8.68, 0.0, 12.06], [7.0, 0.0, 12.06], [6.95, 2.99, 12.06], [6.11, 1.54, 12.06], [3.5, 2.99, 12.06], [4.34, 1.54, 12.06], [9.56, 0.51, 13.51], [7.84, 3.5, 13.51], [6.11, 0.51, 13.51], [5.22, 3.02, 14.19], [8.72, 0.99, 14.89], [7.83, 2.53, 14.89], [6.94, 1.0, 14.88], [6.05, 1.5, 16.33], [4.37, 1.5, 16.36], [4.34, 4.5, 16.34], [3.5, 3.05, 16.32], [6.12, 4.49, 16.31], [6.95, 3.03, 16.36], [6.88, 1.99, 17.82], [7.82, 0.49, 17.81], [8.68, 2.03, 17.86], [0.01, 8.97, 18.25], [5.91, 2.31, 19.16], [5.44, 4.0, 19.14], [4.24, 2.76, 19.16], [5.87, 7.41, 7.85], [4.14, 7.32, 7.87], [6.71, 5.95, 7.88], [5.77, 4.48, 7.91], [3.23, 5.9, 7.58], [4.09, 4.42, 7.59], [1.77, 8.1, 9.18], [2.68, 6.52, 9.19], [3.49, 8.04, 9.31], [5.17, 6.01, 10.03], [0.9, 8.55, 10.59], [2.63, 5.55, 10.6], [4.36, 8.55, 10.64], [6.06, 4.52, 12.06], [4.38, 4.52, 12.06], [4.34, 7.51, 12.06], [3.5, 6.06, 12.06], [0.89, 7.51, 12.06], [1.73, 6.06, 12.06], [6.95, 5.04, 13.51], [5.22, 8.03, 13.51], [3.5, 5.04, 13.51], [2.61, 7.54, 14.19], [6.11, 5.51, 14.87], [5.23, 7.05, 14.89], [4.35, 5.51, 14.89], [3.47, 6.03, 16.35], [1.78, 6.04, 16.28], [1.72, 9.03, 16.32], [0.88, 7.57, 16.29], [3.5, 9.01, 16.34], [4.34, 7.56, 16.36], [4.34, 6.53, 17.86], [5.28, 4.99, 17.79], [6.1, 6.54, 17.8], [2.59, 4.53, 18.25], [3.35, 6.99, 19.18], [2.4, 8.39, 18.96], [1.62, 6.93, 19.14], [-0.74, 2.14, 30.87], [7.48, 2.57, 29.44], [8.22, 0.42, 28.03], [-0.77, 2.14, 25.29], [7.47, 2.6, 24.0], [-1.49, 4.39, 22.56], [-0.85, 2.19, 21.4], [5.98, 0.85, 30.87], [3.74, 1.28, 29.44], [-0.73, 8.18, 28.03], [6.02, 0.85, 25.2], [3.74, 1.29, 24.0], [5.23, 3.03, 22.6], [6.05, 0.98, 21.1], [3.74, 7.31, 30.87], [1.5, 7.74, 29.44], [2.25, 5.59, 28.03], [3.75, 7.32, 25.3], [1.51, 7.71, 24.02], [8.18, 0.39, 22.53], [3.74, 7.24, 21.41], [-2.97, 8.61, 30.87], [5.24, 9.04, 29.44], [5.98, 6.89, 28.03], [-2.99, 8.66, 25.28], [5.21, 9.05, 24.04], [1.45, 1.76, 22.54], [-2.92, 8.69, 21.4], [0.01, 6.02, 30.87], [-2.23, 6.45, 29.44], [-1.48, 4.3, 28.03], [0.0, 6.03, 25.29], [-2.21, 6.52, 24.01], [-0.68, 8.18, 22.55], [-0.03, 6.05, 20.74], [3.0, 3.44, 30.87], [0.76, 3.87, 29.44], [1.5, 1.72, 28.03], [2.95, 3.43, 25.21], [0.7, 3.88, 24.03], [2.19, 5.56, 22.57], [3.01, 3.33, 21.11], [6.73, 4.73, 30.87], [4.49, 5.16, 29.44], [5.24, 3.01, 28.03], [6.72, 4.8, 25.19], [4.47, 5.18, 24.01], [6.02, 6.91, 22.53], [6.59, 4.78, 21.05]], "largest_force_eV_per_A": 0.039}, "run_times": ["structure search with the learned potential PET-MAD and D3 (205 atoms): 433 s on 16 vCPUs (Intel Xeon).", "r²SCAN+rVV10 relaxation of a slab in our DFT code, 7 runs (49 to 205 atoms): 59 to 1,251 s each on 16 vCPUs (Intel Xeon).", "r²SCAN+rVV10 single point of a slab in our DFT code, 7 runs (49 to 205 atoms): 62 to 558 s each on 16 vCPUs (AMD EPYC, Intel Xeon)."]}